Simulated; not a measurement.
{"formula": "KCeCu2F8", "space_group": "I422", "property": "electric field gradients and quadrupole couplings", "method": {"name": "r²SCAN+U (U = 1 eV on Ce)", "program": "dft", "known_error": "In our tests on 74 crystals, none a known magnet or with a U, 83 quadrupole couplings lay typically 10% from the measured ones, but small ones can be far off, and in four salts with nearly degenerate d orbitals Fe's Mössbauer splittings were mostly 1.6 to 3 times too large."}, "notes": ["The gradients are for atoms at rest. Vzz is the tensor's principal value of largest size. A coupling is the size of eQVzz/h, for the isotope's tabulated quadrupole moment Q (Stone, IAEA, INDC(NDS)-0833, 2021).", "Spin–orbit coupling is left out, which can move the gradients at and beside Ce. In our tests it moved some heavy elements' by next to nothing, and Bi's in Bi₂Se₃ by over half.", "The remaining notes are on the crystal's structure and ground state.", "r²SCAN+U can choose the wrong magnetic order, or give one to a crystal that really has none."], "caution": "The crystal's structure or ground state is in some doubt; see the notes after the results.", "structure": {"cell": {"a": 5.736, "c": 10.542}, "sites": [["K", "2a", 0, 0, 0], ["Ce", "2b", 0, 0, 0.5], ["Cu", "4d", 0, 0.5, 0.25], ["F", "16k", 0.1477, 0.3121, 0.6254]], "relaxed_in": "r²SCAN+U (U = 1 eV on Ce)", "starting_structure": "a calculated one, made by putting other elements into a structure from the Materials Project or the Crystallography Open Database and relaxing it with the learned potential PET-OMat"}, "values": {"sites": {"K": {"Vzz_1e21_V_per_m2": 1.56, "asymmetry": 0.03, "isotope": "39K", "quadrupole_coupling_size_MHz": 2.28, "highest_NQR_line_MHz": 1.14}, "Ce": {"Vzz_1e21_V_per_m2": null}, "Cu": {"Vzz_1e21_V_per_m2": -12.0, "asymmetry": 0.04, "Vzz_axis": "at right angles to c", "isotope": "63Cu", "quadrupole_coupling_size_MHz": 64.0, "highest_NQR_line_MHz": 32.0}, "F": {"Vzz_1e21_V_per_m2": 9.08, "asymmetry": 0.28}}}, "ground_state": {"method": "r²SCAN+U", "program": "dft", "energy_above_hull_meV_per_atom": 24, "magnetic_order": "ferrimagnetic", "kind_of_order_is_decided_in_this_method": false}, "notes_on_the_results": {"notes": ["In 10²¹ V/m², Vzz comes out as +4.99 (asymmetry 0.09) at Ce. That isn't given as a value, since the f shell may be partly filled, and this calculation can't be relied on for which of its orbitals are filled.", "Among the atoms of Cu, Vzz lies along 2 different directions.", "By Löwdin's projections, Cu's d orbitals hold 9.22 electrons, and dxy + dx²−y² − (dxz + dyz)/2 − dz² is −0.67, with z along the axis of Vzz. These counts move charge from anions to cations, so they compare only between sites with like neighbours, and to about 0.03 electron. A positive imbalance makes Vzz more positive, but uneven p orbitals, which aren't counted, often outweigh it.", "The gradients are those of the magnetic state, whose order, uneven filling of the orbitals or slight distortion can give a site a gradient or an asymmetry that the structure's symmetry forbids. Where it makes a site's atoms differ, the largest is given. Vzz runs from −12.0 to −11.5 at Cu and from +8.62 to +9.08 at F. An NQR line leaves out the hyperfine field of that order, which would split it.", "The remaining notes are on the crystal's structure and ground state.", "The magnetic order is undecided, since the lowest states are too close to rank with confidence.", "An order of the f orbitals shifts atoms by up to 0.02 Å, which is averaged out in the structure that is given.", "The electrons with a U may settle in several states, and this is the lowest that a search found in this cell.", "The crystal has moments on Cu, which has no U, and in our tests on such compounds so narrow a gap in r²SCAN+U was typically a seventh of HSE06's."]}, "run_times": {"this_property": ["r²SCAN+U single point with electric field gradients, 2 runs (12 atoms, spin-polarised): 98 s (504 k-points) and 6.9 min (1,024 k-points) on 16 vCPUs.", "r²SCAN+U single point (12 atoms, 480 k-points, spin-polarised): 2.4 min on 16 vCPUs (AMD EPYC).", "Together these used 2.9 vCPU-hours."]}}